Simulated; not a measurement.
{"formula": "In2Si2O7", "space_group": "C2/m", "property": "point defect", "of": {"defect": "N on O's site", "site": ["O", "8j", 0.2348, 0.1557, 0.2186]}, "method": {"name": "r²SCAN supercell at one k-point, searched from several starting structures in PBEsol, relaxed in VASP, given its energies by single points in our DFT code, corrected for its size, and set against HSE06's band edges", "program": "VASP 6.6.1 for the supercells' structures, with our DFT code for their energies, our DFT code for the band edges and the permittivity, and pydefect 0.10.1 for the correction", "known_error": "Twenty-four acceptors' levels were 0.26 eV from measured ones on average, and mostly too deep; formation energies were 0.5 eV off for Schottky and Frenkel pairs, nearly all in halides, and a like calculation of neutral oxygen vacancies was 0.8 eV off. All those tests but the oxygen vacancies' had VASP's energies for the supercells, and not our DFT code's. The cells weren't relaxed again in our DFT code, which would usually change the energies only slightly. A capture's relaxation and emission peak are more sensitive to that."}, "notes": ["The remaining notes are on the crystal's structure and ground state.", "The gap in r²SCAN is typically 20 to 30% too narrow, by our tests."], "values": {"host_band_gap_eV": 4.71, "stable_charges": [3, 2, 0, -1], "further_charges_may_be_stable": true, "transition_levels": [{"charges": "+3/+2", "above_valence_band_eV": null, "below_conduction_band_eV": null}, {"charges": "+2/0", "above_valence_band_eV": 1.29, "below_conduction_band_eV": 3.42}, {"charges": "0/-1", "above_valence_band_eV": 2.9, "below_conduction_band_eV": 1.82}], "formation_energy_with_fermi_level_at_valence_band_top_eV": {"+3": null, "+2": null, "+1": null, "0": 2.71, "-1": 5.61}, "formation_energy_with_fermi_level_in_mid_gap_eV": 2.71, "growth_for_these_energies": {"favours_the_defect": "most", "chemical_potentials_from_elements_at_0_K_eV": {"N": -1.03, "O": -3.16}, "in_equilibrium_with": ["elemental In", "N₂ gas at 1000 K and 1 bar", "solid SiO₂ from the Materials Project"]}, "unpaired_electrons": {"+3": null, "+2": null, "0": 1, "-1": 0}, "capture_of_a_carrier": {"charge_before": -1, "captures": "hole", "zero_phonon_line_eV": 2.9, "relaxation_energy_eV": 1.15, "mean_phonon_energy_meV": 69, "huang_rhys_factor": null, "classical_barrier_to_nonradiative_capture_eV": null, "emission_peak_if_radiative_eV": 1.74, "emission_width_at_300_K_eV": 0.71}}, "structure": {"cell": {"a": 6.65, "b": 8.634, "c": 4.711, "beta": 102.82}, "sites": [["In", "4g", 0, 0.3078, 0], ["Si", "4i", 0.2201, 0, 0.4101], ["O", "2c", 0, 0, 0.5], ["O", "4i", 0.3897, 0, 0.7171], ["O", "8j", 0.2348, 0.1557, 0.2186]], "relaxed_in": "r²SCAN", "starting_structure": "a measured one from the Crystallography Open Database"}, "ground_state": {"method": "r²SCAN", "program": "our DFT code", "energy_above_hull_meV_per_atom": 0, "magnetic_order": "none"}, "notes_on_the_results": {"notes": ["Charges from +3 to −1 were calculated, in a supercell of 88 atoms whose images lie 10.3 Å apart. There, at one mean-value k-point, away from Γ, VASP relaxed 16 defect structures with PBEsol, and then, with r²SCAN, the best at each charge that the defect held. A relaxation stops, often at its first step in the second functional, once it is predicted to gain under 4 meV more in the first or 8 meV in the second, and that gain is counted. One that runs out of steps may have up to 50 meV left. The size correction (after Kumagai and Oba) uses a static permittivity of 7.6 to 10.3 by axis. Of three sites it is on the one that is lowest at a charge of −1, by 0.13 and 0.40 eV in PBEsol. Its other charges were started only there, and on another site its levels may differ.", "Aligned by the mean electrostatic potential, HSE06's valence-band top lies 0.79 eV below r²SCAN's, and its conduction-band bottom 0.29 eV above r²SCAN's, whose gap is 3.64 eV with the supercell's settings. Unless it is said below, a deep level stays put while those edges move, so its depth changes by that edge's shift.", "The formation energies and levels are from single points in our DFT code with r²SCAN, at the same k-point, on the structures that VASP relaxed: the perfect cell's and the defect's at charges of +3, +2, +1, 0 and −1. The elements' energies are our DFT code's too, as the chemical potentials are. The structures, the spins, the orbitals that decide which states count and the relaxation that follows a capture are VASP's. So are r²SCAN's own gap and band edges above, and the energy by which the perfect crystal traps a carrier, which therefore compares only roughly with the energies here.", "The level (+2/0) takes more than one electron at once, but a charge between may be stable, so a negative U isn't shown.", "At a charge of −1, it has 1 Si at 1.66 Å and 2 In at 2.05 to 2.12 Å, where O had 1 Si at 1.63 Å and 2 In at 2.12 to 2.25 Å. At a charge of 0, with one unpaired electron and 80% of the atoms' spin on one N, it has 1 Si at 1.73 Å and 2 In at 2.14 to 2.25 Å, where O had 1 Si at 1.63 Å and 2 In at 2.12 to 2.25 Å. At a charge of +2, with one unpaired electron and 66% of the atoms' spin on one N, it has 1 O at 1.39 Å and 1 In at 2.29 Å, where O had 1 Si at 1.63 Å and 2 In at 2.12 to 2.25 Å (of which 1 In is now 3.11 Å away and 1 Si is now 1.84 Å away), and lies 0.9 Å off the site, and one O atom has moved 0.9 Å towards the defect's site. At a charge of +3, it has 1 O at 1.22 Å and 1 In at 2.28 Å, where O had 1 Si at 1.63 Å and 2 In at 2.12 to 2.25 Å (of which 1 In is now 3.49 Å away and 1 Si is now 1.86 Å away), and lies 0.8 Å off the site, and 2 Si atoms have moved 0.8 to 0.9 Å off their sites.", "At a charge of −1 the defect can capture a hole from the valence-band top, which frees 2.90 eV. The atoms then move, by 2.4 amu^½ Å in mass-weighted distance, and give 1.15 eV to phonons, so the emission peaks at 1.74 eV. Of that relaxation, 0.37 eV is the correction for the cell's size, mostly for the ions' polarisation beyond it. The motion and its forces are only those within the cell. By the forces that set off that motion, the phonons' mean energy is 69 meV. That makes the band 0.67 eV wide at half its height in the cold, and 0.71 eV at 300 K. The classical barrier to capture and the Huang–Rhys factor are too sensitive to the small forces that were left on the initial structure to be given. Any error in HSE06's gap passes into these energies. Stiff modes rule the phonons' mean energy, so a Huang–Rhys factor made from it would be a lower bound. The hole is taken from its band's edge, though by this method it first traps itself in this crystal, by 0.91 eV, which would lower the zero-phonon line by as much. In our tests in GaN, this method's emission peaks were 0.15 to 0.9 eV too low.", "N₂ and O₂ are taken as no richer than at 1000 K and 1 bar, and all else is at 0 K. With the Fermi level near enough to the valence-band top its energy may be below zero, and if so it would form until it had pushed the Fermi level back.", "The size correction reaches 1.6 eV, so the energy at a charge of +3 is less sure. By this method, the last hole at a charge of +3 is bound hardly more deeply, if at all, than one that traps itself in the perfect crystal, which gains 0.91 eV with its self-interaction avoided. So it may belong or pass to the host, and that charge may not be stable. No charge more positive than +3 was calculated, though it may reach one, so a level may be missing, and the formation energy too high. Only the nearest neighbours are listed, so longer bonds may be left out. HSE06 often makes so wide a gap too narrow, by a few tenths of an eV or, in the widest, by over 2 eV, so levels may lie further from one edge or both than is given, and one just inside the true gap may be missed. The edges' error also passes into the formation energies of charged states, and of those with a shallow or localised carrier.", "At one or more charges, the potentials at the distant atoms, on which the correction for the supercell's size is aligned, disagree among themselves. So that correction is unusually uncertain there, and the values that it's likeliest to spoil aren't given.", "With two or more holes, this defect may have a lower structure than the search found, since the atoms around it can then bond or move in more ways than were tried. So the values that this is likeliest to change aren't given, and the others are for the structures that were found."]}, "run_times": {"this_property": ["Our DFT code, r²SCAN single point, 7 runs: from 7 s (11 atoms, 80 k-points) to 67 s (88 atoms, 1 k-point, spin-polarised) on 4 vCPUs, summing to 4.6 min.", "Our DFT code, HSE06 single point with band energies (11 atoms, 48 k-points, bands at 3 k-points): 27 s on 16 vCPUs (AMD EPYC).", "Our DFT code, r²SCAN single point with band energies (11 atoms, 144 k-points, bands at 4 k-points): 11 s on 4 vCPUs (AMD EPYC).", "Our DFT code, r²SCAN DFPT Γ-point phonons, permittivity and Born charges with their ground state (11 atoms, 80 k-points, further k-points of its own for the field's response): 21 s on 16 vCPUs (AMD EPYC).", "pydefect, finite-size charge corrections, 18 runs: 2 to 3 s each on 4 vCPUs (AMD EPYC), summing to 41 s.", "Its runs, timed or not, include those on the perfect crystal, and any on an element, but not those behind its hull of competing phases."]}}